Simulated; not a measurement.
{"formula": "La2IrO5", "space_group": "I4/m", "property": "electronic permittivity and Born charges", "method": {"name": "HSE06 perturbation theory, with the ions held, on the structure from r²SCAN, in its magnetic order and averaged over that order's domains", "program": "dft", "known_error": "In our tests of HSE06 on 15 magnetic insulators, beside four in which it gave no value or didn't finish, the electronic permittivity was typically 6% from the measured one, and no crystal's mean error was much over 10%, except in two compounds of Eu, whose values were 20 and 51% too high, but no tested crystal had a moment on a 4d or 5d metal."}, "notes": ["The structure's stability wasn't tested in HSE06.", "The values leave out spin–orbit coupling.", "The remaining notes are on the crystal's structure and ground state.", "The magnetic orders were compared without spin–orbit coupling, which is strong on Ir, and can change which is lowest.", "r²SCAN can choose the wrong magnetic order, or give one to a crystal that really has none."], "caution": "Some of these results are doubtful; see the notes after them.", "values": {"electronic_permittivity": null, "refractive_index": null, "principal_refractive_indices": null, "birefringence": null, "reflectance_below_the_gap": null, "electronic_polarisability_Å3_per_formula_unit": null, "electronic_permittivity_tensor": null, "born_charges_e": null}, "structure": {"cell": {"a": 9.074, "c": 5.841}, "sites": [["La", "8h", 0.1072, 0.3199, 0], ["Ir", "4e", 0, 0, 0.2658], ["O", "4d", 0, 0.5, 0.25], ["O", "16i", 0.0943, 0.8107, 0.2454]], "relaxed_in": "r²SCAN", "starting_structure": "a calculated one from the Open Quantum Materials Database"}, "ground_state": {"method": "r²SCAN", "program": "dft", "energy_above_hull_meV_per_atom": 28, "magnetic_order": "antiferromagnetic", "kind_of_order_is_decided_in_this_method": false}, "notes_on_the_results": {"notes": ["The numbers that follow are only as calculated, and are too unsure to count as results. The response to a field didn't converge with the k-points of our usual mesh, and a run on a finer one gave no result.", "Electronic permittivity ε∞, with the ions held: 5.47 in the plane of a and b and 25.97 along c, with a mean of 12.30. Well below the gap and above the vibrations, the mean gives a refractive index of 3.508, and the birefringence is 2.758, with the higher index for a field along c.", "Born charges in e, as means over directions: La +5.07 (principal values +3.65, +5.74 and +5.84), Ir +2.96 (principal values −0.46, +4.66 and +4.66), O1 −3.06, O2 −2.51 (principal values −8.01, −1.69 and +2.16).", "Where the gap without exact exchange is narrow or closed, as it is here, HSE06's electronic permittivity can be far off.", "The remaining notes are on the crystal's structure and ground state.", "The magnetic order is undecided, since the states that were compared may fill their orbitals differently.", "A distortion to a lower symmetry strains the crystal by up to 1.3% and shifts atoms by up to 0.04 Å, which is averaged out in the structure that is given.", "The ground state's band edges weren't searched for again with spin–orbit coupling, so its gap with that may be too wide.", "Without a U, the gap in r²SCAN of a compound with moments on an open d shell can be several times too narrow."]}, "run_times": {"this_property": ["HSE06 single point (32 atoms, 18 k-points, spin-polarised): 4.0 min on 16 vCPUs (AMD EPYC).", "HSE06 DFPT permittivity and Born charges with their ground state (32 atoms, 18 k-points, spin-polarised): 1.7 h on 32 vCPUs (AMD EPYC).", "PBEsol+U single point, 5 runs (32 atoms, spin-polarised): from 22 s (24 k-points) to 58 s (84 k-points) on 16 vCPUs (AMD EPYC), summing to 2.7 min.", "PBEsol+U search for the lowest filling of the orbitals (32 atoms, 6 k-points, spin-polarised, light settings): 27 s on 4 vCPUs (AMD EPYC).", "PBEsol+U single point with band energies, 3 runs (32 atoms, 84 k-points, spin-polarised): from 1.8 min (bands at 30 k-points) to 4.6 min (bands at 191 k-points) on 16 vCPUs (AMD EPYC), summing to 9.1 min.", "HSE06 DFPT permittivity and Born charges with their ground state, unfinished (32 atoms, 75 k-points, spin-polarised): 20 h on 32 vCPUs (AMD EPYC).", "Together these used 699 vCPU-hours."]}}